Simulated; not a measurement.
{"material": "Mo₃Ge on c-BN(110)", "family": "contacts to nitride semiconductors", "design": {"semiconductor": "c-BN", "face": "(110)", "contact": "Mo3Ge"}, "name": "Mo₃Ge on c-BN(110)", "semiconductor": "c-BN", "semiconductor_face": "(110)", "contact": "Mo3Ge", "contact_structure": "A15", "contact_space_group": "Pm-3n", "spin": "none, so any magnetic order is left out", "terminating_element": null, "segregated_element": null, "method": "Periodic cells of alternating semiconductor and contact, each with two interfaces and its own orientation of the contact, which takes the strain. The learned potential PET-MAD chose each cell's endings and arrangement. Our DFT code then relaxed all but the semiconductor's middle in r²SCAN (PAW, 480 eV). A barrier joins r²SCAN's Fermi level to the bulk's HSE06 band edges through the electrostatic potential in that middle, with spin–orbit coupling in the valence edge. It and the interface energy are means of the cell's two interfaces. The interface energy is against the bulk semiconductor and the strained contact, whose strain energy is the learned potential's, at the chemical potentials given, which are in the middle of any range that is left free, and against the pure element for any added atoms. That with no reservoir has each cell at the potentials that favour it least, of those that the two crystals allow. A relaxation has settled once its forces are under 0.12 eV/Å and the next step promises under 0.03 eV, or once they are under 0.35 eV/Å and two steps have gained under 0.03 eV.", "check_against_measurements": {"summary": "This method failed its comparison with measurements on such contacts. Against published electron barriers of 13 contacts on GaN and AlN, it was 1.16 eV off (root mean square), though studies of n-type and p-type layers differ by more than that among themselves. Within one study, the difference between two contacts was 1.00 eV off, which is worse than the 0.42 eV of predicting none. AlGaN₂, BN, most compounds and interface energies are unchecked. That comparison came before the search was made to favour stoichiometric faces, and a rerun of most of its cases was still worse than predicting none. The calculated gaps of GaN and AlN are 3.15 and 5.61 eV, against a measured 3.43 (Liu et al., MRS Proceedings) and 6.02 (Physical Review B 82, 075208, 2010). So these values are this method's, and aren't known to be a real contact's.", "properties": {}}, "notes": ["with one cell, the barrier is that of the arrangement found, and another search could give a different one", "every interface is clean and at 0 K; the search lets the outer 3 to 4 Å of each crystal mix, which for a reactive metal can take up most or all of the contact, as that may be only 11 Å thick", "the search is short and can miss the lowest arrangement, and the barriers have no image lowering or band bending", "the k-mesh is shifted to leave out the zone's centre, so states at a band's very edge aren't sampled; a negative barrier means that the Fermi level lies in the band, and its size is rough", "VASP supplied the band edges' small steps from the k-mesh to the true extrema, and the spin–orbit shift", "in choosing the cells, any more or less N than a stoichiometric face has was priced at whichever end of the semiconductor's range of chemical potentials favours it least"], "electron_barrier_eV": 3.2, "hole_barrier_eV": 2.59, "hse06_band_gap_eV": 5.78, "interface_energy_J_per_m2": 4.03, "interface_energy_with_no_reservoir_J_per_m2": 4.08, "values_are": "means over the cells", "cells_without_a_result": 0, "barrier_standard_error_eV": 0.27, "barrier_standard_error_is": "from the 0.27 eV by which such a contact's cells usually scatter", "chemical_potentials_against_the_elements_eV": {"B": -1.32, "N": -1.32, "Mo": -0.11, "Ge": -0.32}, "cells": [{"contact_face": "(110)", "contact_strains_percent": [3.6, 3.6], "area_angstrom2": 36.9, "formula": "B64Ge8Mo26N64", "electron_barrier_eV": 3.2, "hole_barrier_eV": 2.59, "interface_energy_J_per_m2": 4.03, "k_mesh": [6, 4, 1], "largest_force_eV_per_angstrom": 0.314, "relaxation_settled": true, "thickest_mixed_layer_angstrom": 0.0, "contact_atoms": 34, "contact_atoms_over_3.6_angstrom_from_the_semiconductors": 22, "structure_from_the_learned_potential": {"lattice_angstrom": [[5.11, 0.0, 0.0], [0.0, 7.227, 0.0], [-1.286, 1.807, 35.423]], "species": ["Mo", "Mo", "Ge", "Ge", "Mo", "Mo", "Mo", "Mo", "N", "B", "B", "N", "N", "B", "B", "N", "B", "B", "N", "N", "N", "N", "B", "B", "N", "N", "B", "N", "B", "B", "B", "N", "B", "B", "N", "N", "N", "N", "B", "B", "B", "B", "B", "N", "B", "N", "N", "N", "N", "N", "N", "N", "B", "B", "B", "B", "N", "N", "N", "N", "B", "B", "B", "B", "N", "N", "N", "N", "B", "B", "B", "B", "N", "N", "N", "N", "B", "B", "B", "B", "N", "N", "N", "N", "B", "B", "B", "B", "N", "N", "N", "N", "B", "B", "B", "B", "N", "N", "N", "B", "N", "B", "B", "B", "N", "N", "N", "B", "B", "N", "B", "B", "B", "N", "B", "B", "N", "B", "N", "N", "B", "B", "N", "N", "N", "N", "B", "B", "N", "B", "B", "N", "N", "B", "B", "N", "Mo", "Mo", "Mo", "Mo", "Ge", "Ge", "Mo", "Mo", "Mo", "Mo", "Mo", "Mo", "Ge", "Ge", "Mo", "Mo", "Mo", "Mo", "Mo", "Mo", "Ge", "Ge", "Mo", "Mo", "Mo", "Mo"], "cartesian_positions_angstrom": [[5.107, 0.638, -13.537], [2.553, 5.924, -13.423], [2.554, 1.575, -12.598], [5.114, 4.945, -12.536], [5.112, 2.378, -11.634], [2.571, 3.991, -11.528], [3.836, 6.934, -11.211], [1.285, 6.929, -11.209], [2.557, 2.679, -9.604], [1.276, 1.839, -9.555], [3.836, 1.835, -9.556], [5.11, 2.637, -9.526], [5.11, 6.272, -9.524], [3.795, 5.44, -9.499], [1.316, 5.445, -9.491], [2.554, 6.346, -9.462], [5.114, 3.595, -8.329], [2.555, 3.572, -8.33], [1.286, 4.482, -8.318], [3.826, 4.476, -8.326], [1.276, 0.888, -8.29], [3.834, 0.892, -8.28], [5.108, 0.002, -8.271], [2.557, 0.027, -8.241], [2.55, 2.704, -7.027], [5.111, 2.711, -7.021], [3.834, 1.814, -7.003], [5.104, 6.315, -7.013], [1.278, 5.419, -7.004], [1.274, 1.807, -7.01], [3.83, 5.411, -7.013], [2.556, 6.318, -6.999], [2.558, 3.611, -5.746], [5.104, 3.609, -5.743], [1.273, 4.506, -5.749], [3.832, 4.517, -5.746], [1.275, 0.906, -5.736], [3.829, 0.894, -5.742], [5.112, -0.001, -5.731], [2.549, -0.004, -5.725], [3.833, 5.419, -4.457], [1.277, 5.414, -4.462], [1.279, 1.811, -4.455], [2.558, 2.712, -4.473], [3.832, 1.802, -4.462], [5.107, 2.709, -4.471], [5.111, 6.32, -4.468], [2.552, 6.319, -4.463], [3.832, 4.517, -3.194], [3.832, 0.903, -3.194], [1.278, 4.517, -3.194], [1.278, 0.903, -3.194], [0.0, 0.0, -3.194], [0.0, 3.613, -3.194], [2.555, 0.0, -3.194], [2.555, 3.613, -3.194], [0.0, 6.323, -1.916], [0.0, 2.71, -1.916], [2.555, 6.323, -1.916], [2.555, 2.71, -1.916], [1.278, 1.807, -1.916], [1.278, 5.42, -1.916], [3.832, 1.807, -1.916], [3.832, 5.42, -1.916], [1.278, 0.903, -0.639], [1.278, 4.517, -0.639], [3.832, 0.903, -0.639], [3.832, 4.517, -0.639], [2.555, 3.613, -0.639], [2.555, 7.227, -0.639], [5.11, 3.613, -0.639], [5.11, 7.227, -0.639], [2.555, 2.71, 0.639], [2.555, 6.323, 0.639], [0.0, 2.71, 0.639], [0.0, 6.323, 0.639], [3.832, 5.42, 0.639], [3.832, 1.807, 0.639], [1.278, 5.42, 0.639], [1.278, 1.807, 0.639], [3.832, 4.517, 1.916], [3.832, 0.903, 1.916], [1.278, 4.517, 1.916], [1.278, 0.903, 1.916], [0.0, 0.0, 1.916], [0.0, 3.613, 1.916], [2.555, 0.0, 1.916], [2.555, 3.613, 1.916], [0.0, 6.323, 3.194], [0.0, 2.71, 3.194], [2.555, 6.323, 3.194], [2.555, 2.71, 3.194], [1.278, 1.807, 3.194], [1.278, 5.42, 3.194], [3.832, 1.807, 3.194], [3.832, 5.42, 3.194], [3.832, 0.902, 4.463], [3.833, 4.513, 4.47], [1.28, 0.899, 4.467], [-0.002, 3.608, 4.463], [1.272, 4.513, 4.467], [5.111, -0.001, 4.46], [2.559, -0.004, 4.46], [2.553, 3.614, 4.46], [-0.002, 2.704, 5.744], [2.549, 6.321, 5.747], [2.55, 2.706, 5.739], [3.829, 1.802, 5.729], [1.276, 1.801, 5.733], [0.001, 6.317, 5.743], [3.83, 5.422, 5.74], [1.277, 5.414, 5.742], [2.554, -0.002, 7.007], [3.83, 0.899, 7.004], [-0.004, 3.624, 7.007], [2.548, 3.621, 7.004], [1.275, 0.894, 7.013], [5.108, -0.006, 7.005], [1.272, 4.518, 7.021], [3.824, 4.515, 7.018], [3.826, 1.839, 8.244], [1.274, 1.81, 8.269], [-0.004, 2.697, 8.276], [2.549, 2.703, 8.28], [5.101, 6.288, 8.317], [2.557, 6.285, 8.313], [1.275, 5.4, 8.333], [3.83, 5.38, 8.326], [3.832, 0.93, 9.459], [2.592, 0.025, 9.487], [5.069, 0.021, 9.498], [1.273, 4.44, 9.527], [1.275, 0.852, 9.52], [2.552, 3.644, 9.558], [-0.003, 3.638, 9.554], [3.831, 4.489, 9.601], [-0.0, 1.523, 11.207], [2.56, 1.514, 11.206], [3.855, 5.808, 11.525], [1.268, 4.181, 11.635], [1.274, 6.753, 12.531], [3.825, 3.39, 12.591], [3.825, 0.507, 13.42], [1.269, 2.44, 13.536], [2.539, 5.092, 14.278], [5.11, 5.088, 14.281], [3.827, 2.331, 15.15], [1.272, 0.579, 15.148], [3.829, 6.876, 16.005], [1.274, 3.301, 16.047], [3.826, 4.188, 16.834], [1.273, 5.98, 16.851], [2.546, 1.455, 17.709], [5.1, 1.454, 17.71], [3.826, 5.982, 18.57], [1.272, 4.186, 18.585], [3.828, 3.302, 19.374], [1.271, 6.875, 19.416], [3.824, 0.583, 20.272], [1.27, 2.328, 20.268], [2.551, 5.089, 21.141], [5.092, 5.091, 21.142]]}, "structure_relaxed_in_r2scan": {"lattice_angstrom": [[5.11, 0.0, 0.0], [0.0, 7.227, 0.0], [-1.277, 1.814, 35.457]], "species": ["Mo", "Mo", "Ge", "Ge", "Mo", "Mo", "Mo", "Mo", "N", "B", "B", "N", "N", "B", "B", "N", "B", "B", "N", "N", "N", "N", "B", "B", "N", "N", "B", "N", "B", "B", "B", "N", "B", "B", "N", "N", "N", "N", "B", "B", "B", "B", "B", "N", "B", "N", "N", "N", "N", "N", "N", "N", "B", "B", "B", "B", "N", "N", "N", "N", "B", "B", "B", "B", "N", "N", "N", "N", "B", "B", "B", "B", "N", "N", "N", "N", "B", "B", "B", "B", "N", "N", "N", "N", "B", "B", "B", "B", "N", "N", "N", "N", "B", "B", "B", "B", "N", "N", "N", "B", "N", "B", "B", "B", "N", "N", "N", "B", "B", "N", "B", "B", "B", "N", "B", "B", "N", "B", "N", "N", "B", "B", "N", "N", "N", "N", "B", "B", "N", "B", "B", "N", "N", "B", "B", "N", "Mo", "Mo", "Mo", "Mo", "Ge", "Ge", "Mo", "Mo", "Mo", "Mo", "Mo", "Mo", "Ge", "Ge", "Mo", "Mo", "Mo", "Mo", "Mo", "Mo", "Ge", "Ge", "Mo", "Mo", "Mo", "Mo"], "cartesian_positions_angstrom": [[5.11, 0.578, -13.52], [2.555, 5.824, -13.457], [2.554, 1.469, -12.612], [5.11, 4.921, -12.567], [5.108, 2.356, -11.71], [2.557, 3.931, -11.654], [3.84, 6.849, -11.234], [1.27, 6.849, -11.234], [2.555, 2.708, -9.597], [1.278, 1.88, -9.554], [3.831, 1.88, -9.554], [5.109, 2.668, -9.561], [5.11, 6.27, -9.517], [3.794, 5.45, -9.479], [1.314, 5.449, -9.479], [2.554, 6.35, -9.45], [5.109, 3.609, -8.347], [2.556, 3.592, -8.333], [1.283, 4.489, -8.317], [3.827, 4.492, -8.316], [1.277, 0.904, -8.304], [3.833, 0.906, -8.302], [5.11, 0.019, -8.293], [2.556, 0.041, -8.26], [2.553, 2.705, -7.03], [5.113, 2.712, -7.03], [3.836, 1.817, -7.02], [5.112, 6.317, -7.021], [1.28, 5.416, -7.011], [1.274, 1.811, -7.019], [3.83, 5.419, -7.009], [2.554, 6.323, -7.0], [2.557, 3.601, -5.749], [5.11, 3.606, -5.751], [1.28, 4.506, -5.748], [3.832, 4.51, -5.745], [1.274, 0.894, -5.744], [3.836, 0.899, -5.746], [5.108, -0.008, -5.742], [2.557, -0.001, -5.735], [3.831, 5.42, -4.468], [1.28, 5.416, -4.47], [1.277, 1.805, -4.473], [2.556, 2.705, -4.466], [3.835, 1.806, -4.472], [5.111, 2.708, -4.467], [5.112, 6.318, -4.465], [2.554, 6.324, -4.464], [3.832, 4.517, -3.194], [3.832, 0.903, -3.194], [1.278, 4.517, -3.194], [1.278, 0.903, -3.194], [0.0, 0.0, -3.194], [0.0, 3.613, -3.194], [2.555, 0.0, -3.194], [2.555, 3.613, -3.194], [0.0, 6.323, -1.916], [0.0, 2.71, -1.916], [2.555, 6.323, -1.916], [2.555, 2.71, -1.916], [1.278, 1.807, -1.916], [1.278, 5.42, -1.916], [3.832, 1.807, -1.916], [3.832, 5.42, -1.916], [1.278, 0.903, -0.639], [1.278, 4.517, -0.639], [3.832, 0.903, -0.639], [3.832, 4.517, -0.639], [2.555, 3.613, -0.639], [2.555, 7.227, -0.639], [5.11, 3.613, -0.639], [5.11, 7.227, -0.639], [2.555, 2.71, 0.639], [2.555, 6.323, 0.639], [0.0, 2.71, 0.639], [0.0, 6.323, 0.639], [3.832, 5.42, 0.639], [3.832, 1.807, 0.639], [1.278, 5.42, 0.639], [1.278, 1.807, 0.639], [3.832, 4.517, 1.916], [3.832, 0.903, 1.916], [1.278, 4.517, 1.916], [1.278, 0.903, 1.916], [0.0, 0.0, 1.916], [0.0, 3.613, 1.916], [2.555, 0.0, 1.916], [2.555, 3.613, 1.916], [0.0, 6.323, 3.194], [0.0, 2.71, 3.194], [2.555, 6.323, 3.194], [2.555, 2.71, 3.194], [1.278, 1.807, 3.194], [1.278, 5.42, 3.194], [3.832, 1.807, 3.194], [3.832, 5.42, 3.194], [3.831, 0.906, 4.465], [3.834, 4.516, 4.469], [1.278, 0.903, 4.469], [0.002, 3.614, 4.471], [1.276, 4.518, 4.47], [5.108, 0.002, 4.466], [2.556, 0.0, 4.468], [2.554, 3.617, 4.469], [0.002, 2.71, 5.747], [2.556, 6.323, 5.75], [2.553, 2.712, 5.743], [3.832, 1.811, 5.735], [1.278, 1.808, 5.742], [-0.002, 6.322, 5.746], [3.832, 5.415, 5.75], [1.278, 5.42, 5.751], [2.557, 0.002, 7.016], [3.834, 0.906, 6.997], [0.005, 3.624, 7.024], [2.551, 3.622, 7.023], [1.277, 0.901, 7.018], [5.108, -0.0, 7.014], [1.279, 4.523, 7.027], [3.832, 4.514, 7.028], [3.833, 1.845, 8.262], [1.279, 1.825, 8.295], [0.001, 2.709, 8.303], [2.556, 2.711, 8.305], [5.105, 6.295, 8.318], [2.561, 6.295, 8.318], [1.278, 5.414, 8.348], [3.833, 5.396, 8.334], [3.833, 0.927, 9.452], [2.593, 0.029, 9.48], [5.073, 0.027, 9.482], [1.276, 4.473, 9.562], [1.277, 0.849, 9.519], [2.556, 3.686, 9.556], [-0.001, 3.683, 9.555], [3.834, 4.514, 9.599], [0.008, 1.433, 11.235], [2.548, 1.433, 11.234], [3.837, 5.741, 11.653], [1.275, 4.166, 11.71], [1.279, 6.732, 12.568], [3.832, 3.28, 12.612], [3.834, 0.41, 13.457], [1.277, 2.39, 13.52], [2.551, 5.017, 14.312], [5.115, 5.017, 14.312], [3.832, 2.281, 15.176], [1.278, 0.494, 15.162], [3.833, 6.811, 16.036], [1.278, 3.22, 16.06], [3.833, 4.1, 16.852], [1.278, 5.931, 16.855], [2.555, 1.394, 17.729], [5.11, 1.394, 17.728], [3.833, 5.931, 18.602], [1.278, 4.1, 18.606], [3.833, 3.221, 19.397], [1.278, 6.812, 19.422], [3.833, 0.495, 20.296], [1.277, 2.282, 20.282], [2.56, 5.019, 21.146], [5.105, 5.019, 21.146]]}}], "run_times": ["structure search with the learned potential PET-MAD (162 atoms): 590 s on 16 vCPUs (Intel Xeon).", "r²SCAN relaxation in our DFT code (162 atoms): 515 s on 16 vCPUs (AMD EPYC).", "r²SCAN single point in our DFT code (162 atoms): 399 s on 16 vCPUs (AMD EPYC)."]}